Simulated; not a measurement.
{"formula": "BaSr2CaTe4", "space_group": "P2/m", "property": "electronic permittivity and Born charges", "method": {"name": "HSE06 perturbation theory, with the ions held, on the structure from r²SCAN+rVV10", "program": "dft", "known_error": "In our tests of HSE06 on 19 crystals without moments, the electronic permittivity was typically 2% from the measured one, and at worst 35% too low."}, "notes": ["The indices and the reflectance, at normal incidence, hold well below the gap and above the vibrations, and the polarisability is by Clausius and Mossotti's relation. A single permittivity is a mean over directions, and the single index and the reflectance follow from the mean electronic permittivity. The principal indices are listed lowest first, and the birefringence is their spread.", "Tensors have x along a and y in the plane of a and b, and a Born tensor is that of the atom at its site's listed position, with a row for each direction of the field. An element's sites are numbered in the structure's order.", "The structure's stability wasn't tested in HSE06.", "The values leave out spin–orbit coupling.", "The remaining notes are on the crystal's structure and ground state.", "The gap in r²SCAN+rVV10 is typically 20 to 30% too narrow, by our tests.", "With spin–orbit coupling a gap in r²SCAN+rVV10 is usually too narrow, so it needn't be nearer the real one than the gap without."], "caution": "Some of these results are doubtful; see the notes after them.", "structure": {"cell": {"a": 8.187, "b": 4.727, "c": 8.194, "beta": 109.44}, "sites": [["Ba", "1a", 0, 0, 0], ["Sr", "1e", 0.5, 0.5, 0], ["Sr", "1g", 0.5, 0, 0.5], ["Ca", "1f", 0, 0.5, 0.5], ["Te", "2m", 0.2461, 0, 0.7374], ["Te", "2n", 0.2547, 0.5, 0.2632]], "relaxed_in": "r²SCAN+rVV10", "starting_structure": "a calculated one from the Alexandria database"}, "values": {"electronic_permittivity": 5.46, "refractive_index": 2.34, "principal_refractive_indices": [2.334, 2.335, 2.34], "birefringence": 0.006, "reflectance_below_the_gap": 0.16, "electronic_polarisability_Å3_per_formula_unit": 42.7, "electronic_permittivity_tensor": [[5.45, 0, 0], [0, 5.45, 0], [0, 0, 5.48]], "born_charges_e": [{"site": "Ba", "mean": 2.49, "tensor": [[2.41, 0, -0.01], [0, 2.47, 0], [-0.01, 0, 2.61]]}, {"site": "Sr1", "mean": 2.43, "tensor": [[2.42, 0, 0.01], [0, 2.37, 0], [0.01, 0, 2.51]]}, {"site": "Sr2", "mean": 2.32, "tensor": [[2.39, 0, 0.02], [0, 2.36, 0], [0.02, 0, 2.22]]}, {"site": "Ca", "mean": 2.41, "tensor": [[2.43, 0, -0.02], [0, 2.46, 0], [-0.02, 0, 2.33]]}, {"site": "Te1", "mean": -2.42, "tensor": [[-2.39, 0, -0.04], [0, -2.44, 0], [-0.04, 0, -2.42]]}, {"site": "Te2", "mean": -2.41, "tensor": [[-2.44, 0, 0.04], [0, -2.38, 0], [0.04, 0, -2.41]]}]}, "ground_state": {"method": "r²SCAN+rVV10", "program": "dft", "energy_above_hull_meV_per_atom": 29, "magnetic_order": "none"}, "notes_on_the_results": {"notes": ["Those differ slightly, which adds to the error of any difference between the runs, and can by itself fail a check.", "The field's first k-mesh was too coarse, so HSE06's response is from a finer one."]}, "run_times": {"this_property": ["HSE06 single point (8 atoms, 18 k-points): 14 s on 16 vCPUs (AMD EPYC).", "HSE06 DFPT permittivity and Born charges with their ground state (8 atoms, 18 k-points): 12 min on 16 vCPUs (AMD EPYC).", "r²SCAN DFPT permittivity and Born charges with their ground state (8 atoms, 18 k-points): 1.9 min on 4 vCPUs (AMD EPYC).", "r²SCAN DFPT permittivity and Born charges with their ground state (8 atoms, 54 k-points, further k-points of its own for the field's response): 51 s on 16 vCPUs (AMD EPYC).", "HSE06 DFPT permittivity and Born charges with their ground state (8 atoms, 54 k-points, further k-points of its own for the field's response): 2.1 min on 32 vCPUs (AMD EPYC).", "Together these used 4.6 vCPU-hours."]}}